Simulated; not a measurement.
{"formula": "MgNbPd6", "space_group": "P4/mmm", "property": "surface energy and work function", "of": {"face": "(0 0 1)", "terminations": ["2 Pd, with NbPd at 1.91 Å beneath it as cut", "MgPd, with 2 Pd at 2.01 Å beneath it as cut"]}, "method": {"name": "r²SCAN on a slab", "program": "dft", "known_error": "In our r²SCAN tests, work functions were 0.2 eV too low on average and up to 0.7 (37 faces of 16 crystals), and five elements' mean surface energies within 21% of measurement; compounds' are untested."}, "notes": ["The surface stress is rough: in our test on one face of a metal, it went from 0.8 to 1.9 N/m with the mesh and the thickness.", "The cut breaks 25.7 Mg–Pd (2.81 Å) and 25.7 Pd–Pd (2.81 Å) bonds per nm², for the two new faces together.", "The slab's two sides differ, so its energy and stress are their means, and any pair of numbers is in the order of the terminations.", "The slab is bare and stoichiometric. A learned potential (PET-OMat) chose its cut and starting positions, from which r²SCAN relaxed it, with its middle held. A reconstruction may have been missed, and no other thickness was tried."], "structure": {"cell": {"a": 3.944, "c": 7.827}, "sites": [["Mg", "1a", 0, 0, 0], ["Nb", "1b", 0, 0, 0.5], ["Pd", "1c", 0.5, 0.5, 0], ["Pd", "1d", 0.5, 0.5, 0.5], ["Pd", "4i", 0, 0.5, 0.2564]], "relaxed_in": "r²SCAN", "starting_structure": "a calculated one from the Open Quantum Materials Database", "slab": {"atoms": 16, "thickness_A": 15.7, "surface_cell": {"a": 3.94, "b": 3.94, "gamma": 90.0}}}, "values": {"mean_surface_energy_J_per_m2": 1.52, "work_function_eV": [4.37, 4.22], "mean_tensile_surface_stress_averaged_over_directions_N_per_m": 1.0, "outer_atoms_move_out_from_slab_middle_A": [{"Pd": -0.05}, {"Mg": 0.03, "Pd": -0.07}]}, "ground_state": {"method": "r²SCAN", "program": "dft", "energy_above_hull_meV_per_atom": 0, "magnetic_order": "none"}, "run_times": {"this_property": ["The learned potential PET-OMat, first guess at the structure, which DFT may not use (8 atoms): 10 s on 4 vCPUs (AMD EPYC).", "The learned potential PET-OMat, screening and relaxations of candidate slabs, 3 runs (at most 112 atoms): from 20 s (1 face) to 2.0 min (13 faces) on 16 vCPUs, summing to 2.9 min.", "r²SCAN relaxation in a fixed cell, 5 runs (cell with vacuum): from 19 s (16 atoms, 100 k-points, 4 steps) to 3.0 min (48 atoms, 30 k-points, 6 steps) on 16 vCPUs (Intel Xeon), summing to 8.1 min.", "r²SCAN single point, 4 runs: from 27 s (8 atoms, 1,666 k-points) to 88 s (8 atoms, 1,862 k-points) on 4 vCPUs (Intel Xeon), summing to 3.1 min.", "r²SCAN single point, 6 runs: from 30 s (16 atoms, 1,064 k-points) to 3.2 min (48 atoms, 56 k-points, cell with vacuum) on 16 vCPUs (Intel Xeon), summing to 8.5 min.", "Together these used 5.4 vCPU-hours.", "These runs were for 5 cuts of its faces together."]}}